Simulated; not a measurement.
{"material": "amorphous C₆₂H₂₁Si₁₇ at 2.788 g/cm³", "nominal_atomic_percent": {"C": 62.0, "H": 21.0, "Si": 17.0}, "how_its_cells_were_made": "Learned potentials (NEPs) cooled 6 melts of about 115 atoms (starting temperature 4000 K) at 8.8 to 35 K/ps, at the stated density. Of several coolings of each, the amorphous one of lowest energy was annealed by the learned potential PET-MAD. The amorphous ones were 5 from NEP89. VASP, in r²SCAN+rVV10 without spin, then relaxed each glass's atoms at 0 K. Springs hindered gas molecules from forming while it was hot. The density is an input. So fast a quench leaves far more dangling bonds than a real film has, and the composition may really crystallise or unmix.", "remarks": ["Some of these results are doubtful; see the notes after them."], "cell": "Number 4 of 5. One cell's values scatter about the glass's.", "atoms_in_the_cell": {"C": 72, "H": 24, "Si": 20}, "structure": {"method": "A learned potential's quench, last relaxed in r²SCAN+rVV10 by our DFT code.", "cubic_cell_side_angstrom": 9.525, "positions_angstrom": {"C": [[7.93, 2.89, 7.17], [3.85, 9.2, 1.66], [7.55, 1.48, 7.76], [4.98, 4.74, 1.18], [7.55, 0.8, 4.33], [3.91, 2.01, 2.29], [4.98, 3.29, 8.6], [2.41, 9.27, 1.82], [2.8, 5.02, 7.85], [4.8, 7.88, 5.53], [5.35, 1.86, 8.87], [3.99, 1.52, 9.34], [6.75, 9.03, 4.54], [3.83, 2.44, 0.96], [4.61, 0.75, 2.11], [3.52, 8.81, 7.27], [1.93, 6.18, 7.36], [8.17, 2.0, 2.07], [8.41, 2.66, 5.73], [6.5, 5.54, 5.36], [2.76, 6.53, 6.03], [8.51, 7.94, 2.25], [2.77, 5.96, 1.18], [1.32, 8.99, 8.53], [8.96, 3.3, 1.73], [6.64, 9.26, 1.55], [4.46, 2.91, 3.33], [8.2, 0.45, 6.85], [5.14, 6.4, 5.17], [6.66, 2.03, 4.07], [0.29, 5.92, 1.27], [0.4, 0.62, 5.1], [8.49, 3.73, 0.33], [5.39, 5.62, 8.26], [5.88, 8.15, 1.06], [3.8, 4.15, 5.35], [3.49, 3.98, 3.84], [7.36, 5.59, 6.72], [0.28, 7.55, 4.92], [5.0, 3.2, 5.59], [1.53, 6.82, 1.11], [6.09, 1.07, 7.85], [6.59, 6.48, 7.73], [5.16, 5.98, 0.25], [5.97, 0.86, 2.0], [4.04, 5.61, 5.93], [4.52, 0.71, 4.79], [0.38, 0.5, 3.58], [6.3, 3.95, 5.68], [2.46, 8.74, 5.12], [7.32, 3.19, 4.82], [2.42, 0.23, 7.69], [7.36, 6.82, 9.0], [6.4, 6.83, 0.66], [2.86, 1.11, 8.79], [3.05, 0.61, 4.81], [3.86, 6.87, 0.47], [5.12, 2.11, 4.47], [4.17, 5.52, 7.42], [4.83, 6.57, 3.63], [0.92, 8.75, 5.62], [6.04, 4.25, 8.27], [6.92, 4.06, 7.06], [4.24, 3.71, 0.38], [8.54, 1.11, 5.51], [4.49, 8.11, 1.1], [8.52, 0.8, 2.99], [5.33, 9.09, 5.02], [6.71, 2.1, 2.46], [3.36, 7.95, 6.02], [1.83, 7.9, 2.16], [7.97, 9.16, 2.1]], "H": [[4.37, 9.45, 7.07], [7.42, 9.23, 6.67], [7.87, 7.78, 8.96], [3.88, 8.22, 8.12], [6.69, 8.47, 3.62], [8.18, 1.54, 1.08], [7.29, 8.35, 5.2], [6.01, 1.87, 0.21], [4.23, 3.27, 7.83], [0.69, 2.05, 7.95], [6.68, 4.31, 9.12], [7.57, 3.22, 0.13], [2.61, 7.43, 2.76], [6.22, 7.39, 7.24], [7.95, 1.39, 8.78], [0.7, 4.94, 0.95], [4.37, 7.54, 3.48], [8.75, 7.37, 5.13], [6.08, 0.03, 8.18], [2.45, 8.18, 4.19], [8.96, 7.43, 7.34], [5.8, 6.71, 3.14], [4.87, 2.66, 6.51], [5.66, 1.09, 6.86]], "Si": [[0.41, 8.21, 3.24], [1.98, 1.38, 6.15], [2.13, 7.34, 8.91], [9.46, 3.34, 8.17], [8.72, 5.54, 9.3], [7.42, 4.88, 3.83], [2.11, 1.09, 3.17], [1.54, 0.68, 0.43], [1.21, 2.84, 1.32], [5.94, 3.79, 2.42], [9.48, 5.59, 7.11], [0.07, 8.78, 7.27], [1.78, 3.36, 3.55], [1.28, 5.99, 4.81], [0.09, 4.78, 2.93], [2.56, 4.42, 0.06], [2.43, 3.57, 6.53], [7.75, 6.37, 1.95], [0.43, 3.82, 5.45], [3.81, 5.37, 2.64]]}}, "density": {"method": "It's an input.", "g_per_cm3": 2.79}, "pressure": {"method": "The static pressure at that density, in r²SCAN+rVV10 by our DFT code.", "known_error": "It was within 1.5 GPa of VASP's in 19 films. It depends on the quench, and isn't a prediction of a deposited film's stress.", "caution": "Some of these results are doubtful; see the notes after them.", "gpa": 10.5, "notes_on_the_results": {"caution": ["At this density the quenched network is strongly compressed, so the values below aren't those of a film that is free of stress."]}}, "thermal_conductivity": {"method": "Calculated by the harmonic theory of Allen and Feldman, in r²SCAN+rVV10 without spin, by our plane-wave PAW DFT code. That relaxed the cell's atoms again at its volume, to 0.003 eV/Å, and found its force constants by perturbation theory, at 500 eV and the k-point (¼, ¼, ¼). They were interpolated to 4×4×4 wavevectors. The long-ranged forces of the Born charges are left out in this cell, where the filled and empty levels at that k-point, which may be a defect's, lie within 0.5 eV, and the levels there are smeared by 0.05 eV. A mode's diffusivity sums its couplings to the others by the heat flux, and we gave that sum's delta function a Gaussian's standard deviation of 2.4 meV, which is four spacings of the lower half of the modes. The modes have Bose–Einstein statistics, and the structure is frozen at every temperature. Anharmonicity, the long free paths of sound waves, any electrons' heat and a film's interfaces are left out.", "known_error": "It failed its check, and can read far too low. For 17 films of silicon nitride, silicon and carbon at room temperature, it gave a median 0.7 of the measured value, and 0.4 to 1.0 for eight in ten. It told them apart no better than one constant does. Hydrogenated silicon came out at a third of the measured value, and a bulk diamond-like carbon at under a tenth. Three carbon films read 0.8 to 1.5 at room temperature, and 0.4 to 0.9 at 100 K.", "cautions": ["Some of these results are doubtful; see the notes after them."], "at_300_k_w_per_m_k": 1.2, "along_x_y_and_z_at_300_k_w_per_m_k": [1.08, 1.3, 1.23], "by_temperature_w_per_m_k": {"100 K": 0.4, "150 K": 0.664, "200 K": 0.885, "250 K": 1.06, "300 K": 1.2, "400 K": 1.4, "500 K": 1.52, "600 K": 1.6}, "notes_on_the_results": {"cautions": ["In this cell, halving or doubling the Gaussian changes the value at 100 K by 24%."]}}, "notes_on_the_results": {"remarks": ["1 of the 6 melts ended with crystallites or stacked layers, and is left out."]}, "run_times": ["r²SCAN+rVV10 relaxation, perturbation theory and Allen–Feldman sums in our DFT code (116 atoms): 416 s on 16 vCPUs (AMD EPYC)."]}